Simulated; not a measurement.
{"formula": "C8H20BiCuI5N", "space_group": "P-1", "property": "electric field gradients and quadrupole couplings", "method": {"name": "r²SCAN+rVV10", "program": "dft", "known_error": "In our tests on 74 crystals, 83 quadrupole couplings of various elements lay typically 10% from the measured ones, and within 25% four times in five, though small ones can be far off."}, "notes": ["The gradients are for atoms at rest. Vzz is the tensor's principal value of largest size. A coupling is the size of eQVzz/h, for the isotope's tabulated quadrupole moment Q (Stone, IAEA, INDC(NDS)-0833, 2021, and for Bi arXiv:2503.19488). A site's number counts its element's sites in the structure's order. The gradients are calculated with harder PAW data than usual, which can change the gradients at elements other than Bi by about a tenth.", "Spin–orbit coupling is left out, which can move the gradients at and beside Bi and I. In our tests it moved some heavy elements' by next to nothing, and Bi's in Bi₂Se₃ by over half.", "Our tests had no ²H, and no ¹⁴N in a molecule. Where water or a CH₃, NH₃ or NH₄ group turns, a measured coupling is an average, and can be far smaller.", "The remaining notes are on the crystal's structure and ground state.", "r²SCAN binds monovalent Cu in halides too weakly against divalent Cu and the metal, by 0.3 to 0.5 eV for each Cu atom in our tests against measurement. So it makes the real CuCl, CuBr and CuI unstable, and halides with less Cu too stable.", "r²SCAN+rVV10 puts Cu's and Ag's filled d levels too high, so such a compound's gap is typically 0.6 to 1.1 eV too narrow, and can close.", "With spin–orbit coupling a gap in r²SCAN+rVV10 is usually too narrow, so it needn't be nearer the real one than the gap without."], "caution": "Some of these results are doubtful; see the notes after them.", "values": {"sites": {"N": {"Vzz_1e21_V_per_m2": 0.139, "asymmetry": 0.51, "isotope": "14N", "quadrupole_coupling_size_MHz": 0.069, "highest_NQR_line_MHz": 0.06}, "H1": {"Vzz_1e21_V_per_m2": 2.61, "asymmetry": 0.08, "isotope": "2H", "quadrupole_coupling_size_MHz": 0.18, "highest_NQR_line_MHz": 0.139}, "H2": {"Vzz_1e21_V_per_m2": 2.73, "asymmetry": 0.03, "isotope": "2H", "quadrupole_coupling_size_MHz": 0.189, "highest_NQR_line_MHz": 0.143}, "H3": {"Vzz_1e21_V_per_m2": 2.56, "asymmetry": 0.08, "isotope": "2H", "quadrupole_coupling_size_MHz": 0.177, "highest_NQR_line_MHz": 0.136}, "H4": {"Vzz_1e21_V_per_m2": 2.72, "asymmetry": 0.03, "isotope": "2H", "quadrupole_coupling_size_MHz": 0.188, "highest_NQR_line_MHz": 0.143}, "H5": {"Vzz_1e21_V_per_m2": 2.78, "asymmetry": 0.04, "isotope": "2H", "quadrupole_coupling_size_MHz": 0.192, "highest_NQR_line_MHz": 0.146}, "H6": {"Vzz_1e21_V_per_m2": 2.69, "asymmetry": 0.04, "isotope": "2H", "quadrupole_coupling_size_MHz": 0.186, "highest_NQR_line_MHz": 0.141}, "H7": {"Vzz_1e21_V_per_m2": 2.59, "asymmetry": 0.08, "isotope": "2H", "quadrupole_coupling_size_MHz": 0.179, "highest_NQR_line_MHz": 0.138}, "H8": {"Vzz_1e21_V_per_m2": 2.69, "asymmetry": 0.04, "isotope": "2H", "quadrupole_coupling_size_MHz": 0.186, "highest_NQR_line_MHz": 0.141}, "H9": {"Vzz_1e21_V_per_m2": 2.56, "asymmetry": 0.08, "isotope": "2H", "quadrupole_coupling_size_MHz": 0.177, "highest_NQR_line_MHz": 0.136}, "H10": {"Vzz_1e21_V_per_m2": 2.74, "asymmetry": 0.04, "isotope": "2H", "quadrupole_coupling_size_MHz": 0.19, "highest_NQR_line_MHz": 0.144}, "H11": {"Vzz_1e21_V_per_m2": 2.72, "asymmetry": 0.04, "isotope": "2H", "quadrupole_coupling_size_MHz": 0.188, "highest_NQR_line_MHz": 0.143}, "H12": {"Vzz_1e21_V_per_m2": 2.7, "asymmetry": 0.04, "isotope": "2H", "quadrupole_coupling_size_MHz": 0.187, "highest_NQR_line_MHz": 0.142}, "H13": {"Vzz_1e21_V_per_m2": 2.57, "asymmetry": 0.08, "isotope": "2H", "quadrupole_coupling_size_MHz": 0.177, "highest_NQR_line_MHz": 0.137}, "H14": {"Vzz_1e21_V_per_m2": 2.58, "asymmetry": 0.08, "isotope": "2H", "quadrupole_coupling_size_MHz": 0.178, "highest_NQR_line_MHz": 0.137}, "H15": {"Vzz_1e21_V_per_m2": 2.72, "asymmetry": 0.04, "isotope": "2H", "quadrupole_coupling_size_MHz": 0.188, "highest_NQR_line_MHz": 0.143}, "H16": {"Vzz_1e21_V_per_m2": 2.67, "asymmetry": 0.04, "isotope": "2H", "quadrupole_coupling_size_MHz": 0.184, "highest_NQR_line_MHz": 0.14}, "H17": {"Vzz_1e21_V_per_m2": 2.53, "asymmetry": 0.08, "isotope": "2H", "quadrupole_coupling_size_MHz": 0.175, "highest_NQR_line_MHz": 0.135}, "H18": {"Vzz_1e21_V_per_m2": 2.61, "asymmetry": 0.08, "isotope": "2H", "quadrupole_coupling_size_MHz": 0.18, "highest_NQR_line_MHz": 0.139}, "H19": {"Vzz_1e21_V_per_m2": 2.66, "asymmetry": 0.03, "isotope": "2H", "quadrupole_coupling_size_MHz": 0.184, "highest_NQR_line_MHz": 0.139}, "H20": {"Vzz_1e21_V_per_m2": 2.76, "asymmetry": 0.03, "isotope": "2H", "quadrupole_coupling_size_MHz": 0.191, "highest_NQR_line_MHz": 0.145}, "Bi": {"Vzz_1e21_V_per_m2": -16.0, "asymmetry": 0.48, "Vzz_axis": "towards a neighbouring I", "isotope": "209Bi", "quadrupole_coupling_size_MHz": 163, "highest_NQR_line_MHz": 26.7}, "Cu": {"Vzz_1e21_V_per_m2": -1.47, "asymmetry": 0.58, "isotope": "63Cu", "quadrupole_coupling_size_MHz": 7.81, "highest_NQR_line_MHz": 4.12}, "C1": {"Vzz_1e21_V_per_m2": 1.12, "asymmetry": 0.08}, "C2": {"Vzz_1e21_V_per_m2": 4.23, "asymmetry": 0.15}, "C3": {"Vzz_1e21_V_per_m2": 4.25, "asymmetry": 0.18}, "C4": {"Vzz_1e21_V_per_m2": 1.08, "asymmetry": 0.18}, "C5": {"Vzz_1e21_V_per_m2": 1.05, "asymmetry": 0.16}, "C6": {"Vzz_1e21_V_per_m2": 4.16, "asymmetry": 0.16}, "C7": {"Vzz_1e21_V_per_m2": 4.25, "asymmetry": 0.13}, "C8": {"Vzz_1e21_V_per_m2": 1.11, "asymmetry": 0.36}, "I1": {"Vzz_1e21_V_per_m2": -27.5, "asymmetry": 0.64, "isotope": "127I", "quadrupole_coupling_size_MHz": 457, "highest_NQR_line_MHz": 129}, "I2": {"Vzz_1e21_V_per_m2": 58.4, "asymmetry": 0.02, "isotope": "127I", "quadrupole_coupling_size_MHz": 971, "highest_NQR_line_MHz": 291}, "I3": {"Vzz_1e21_V_per_m2": 46.9, "asymmetry": 0.07, "isotope": "127I", "quadrupole_coupling_size_MHz": 781, "highest_NQR_line_MHz": 234}, "I4": {"Vzz_1e21_V_per_m2": 35.0, "asymmetry": 0.89, "isotope": "127I", "quadrupole_coupling_size_MHz": 582, "highest_NQR_line_MHz": 157}, "I5": {"Vzz_1e21_V_per_m2": 8.78, "asymmetry": 0.45, "isotope": "127I", "quadrupole_coupling_size_MHz": 146, "highest_NQR_line_MHz": 42.3}}}, "structure": {"cell": {"a": 8.469, "b": 10.606, "c": 11.22, "alpha": 91.68, "beta": 100.03, "gamma": 98.59}, "sites": [["N", "2i", 0.2215, 0.0778, 0.31], ["H", "2i", 0.0066, 0.0477, 0.3801], ["H", "2i", 0.0636, 0.8026, 0.7766], ["H", "2i", 0.0334, 0.9614, 0.1913], ["H", "2i", 0.0592, 0.7324, 0.6322], ["H", "2i", 0.0534, 0.8729, 0.421], ["H", "2i", 0.102, 0.315, 0.292], ["H", "2i", 0.1016, 0.1112, 0.138], ["H", "2i", 0.1189, 0.8038, 0.2968], ["H", "2i", 0.1617, 0.1638, 0.4633], ["H", "2i", 0.1759, 0.9398, 0.02], ["H", "2i", 0.2177, 0.7876, 0.4446], ["H", "2i", 0.2884, 0.8833, 0.1483], ["H", "2i", 0.3179, 0.246, 0.2357], ["H", "2i", 0.328, 0.0148, 0.4754], ["H", "2i", 0.3538, 0.0352, 0.0957], ["H", "2i", 0.3671, 0.3125, 0.4561], ["H", "2i", 0.3869, 0.9486, 0.3462], ["H", "2i", 0.45, 0.1324, 0.2642], ["H", "2i", 0.4496, 0.6824, 0.5975], ["H", "2i", 0.4878, 0.1912, 0.4907], ["Bi", "2i", 0.3702, 0.3759, 0.8223], ["Cu", "2i", 0.1525, 0.55, 0.048], ["C", "2i", 0.0163, 0.2328, 0.3085], ["C", "2i", 0.0976, 0.1298, 0.3725], ["C", "2i", 0.1412, 0.0285, 0.1824], ["C", "2i", 0.1598, 0.8539, 0.3856], ["C", "2i", 0.2481, 0.9688, 0.1097], ["C", "2i", 0.2837, 0.972, 0.3838], ["C", "2i", 0.3639, 0.1811, 0.3021], ["C", "2i", 0.4448, 0.2532, 0.4204], ["I", "2i", 0.079, 0.3116, 0.9677], ["I", "2i", 0.1627, 0.4426, 0.6075], ["I", "2i", 0.3176, 0.0962, 0.7496], ["I", "2i", 0.3164, 0.5622, 0.2717], ["I", "2i", 0.3734, 0.6652, 0.9249]], "relaxed_in": "r²SCAN+rVV10", "starting_structure": "a measured one from the Crystallography Open Database"}, "ground_state": {"method": "r²SCAN+rVV10", "program": "dft", "energy_above_hull_meV_per_atom": 55, "magnetic_order": "none"}, "notes_on_the_results": {"notes": ["By Löwdin's projections, Bi's p orbital along the axis of Vzz holds 0.80 electrons, and the two across it 0.76 each on average. These counts move charge from anions to cations, so they compare only between sites with like neighbours, and to about 0.03 electron. In our tests an imbalance of under 0.2 electron followed the gradient poorly.", "Where the asymmetry is near 1, Vzz's sign and axis say little.", "The remaining notes are on the crystal's structure and ground state.", "The ground state's band edges weren't searched for again with spin–orbit coupling, so its gap with that may be too wide."]}, "run_times": {"this_property": ["r²SCAN+rVV10 single point with electric field gradients (72 atoms, 45 k-points, 800 eV cutoff): 2.0 min on 16 vCPUs (AMD EPYC).", "r²SCAN+rVV10 single point (72 atoms, 45 k-points): 91 s on 16 vCPUs (Intel Xeon).", "Together these used 56 vCPU-minutes."]}}